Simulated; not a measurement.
{"formula": "Ge4TeSe3", "space_group": "R3m", "property": "lattice thermal conductivity", "of": {"temperature_K": 600}, "method": {"name": "the phonons' Boltzmann equation with three-phonon, four-phonon and isotope scattering, and wave-like tunnelling between branches, on forces from r²SCAN+rVV10", "program": "The DFT code, phono3py 4.13 and FourPhonon 1.3, with our own scripts for the force constants", "known_error": "In our tests near 300 K, some in PBEsol, crystals that were too anharmonic for this method or had imaginary modes came out at 0.3 to 4 times the measured value."}, "notes": ["The conductivity is the ordered model's. Scattering by disorder is left out, so the disordered alloy's may be several times lower, above all where it mixes unlike masses.", "Wavevectors q are in the reciprocal axes of the conventional cell.", "The values leave out spin–orbit coupling.", "The remaining notes are on the crystal's structure and ground state.", "The ground state's two gaps alone don't show whether spin–orbit coupling has inverted the bands.", "With spin–orbit coupling a gap in r²SCAN+rVV10 is usually too narrow, unless the bands are inverted, so it needn't be nearer the real one than the gap without."], "caution": "Some of these results are doubtful; see the notes after them.", "structure": {"cell": {"a": 7.955, "c": 10.702}, "sites": [["Ge", "3a", 0, 0, 0], ["Ge", "9b", 0.1599, 0.8401, 0.3338], ["Te", "3a", 0, 0, 0.5296], ["Se", "9b", 0.1672, 0.8328, 0.8763]], "relaxed_in": "r²SCAN+rVV10", "starting_structure": "an ordered model of a disordered alloy, made by putting other elements into a structure from the Materials Project or the Crystallography Open Database and relaxing it with the learned potential PET-OMat"}, "values": {"conductivity_W_per_m_K": null}, "ground_state": {"method": "r²SCAN+rVV10", "program": "dft", "energy_above_hull_meV_per_atom": 65, "magnetic_order": "none"}, "notes_on_the_results": {"notes": ["The conductivity isn't settled, since in displacements as large as thermal motion's at 600 K the cubic forces are 34.0% of the harmonic ones, and we trust force constants of the lattice at rest only up to 30%. Its phonons' widths are on average 6.6% of their frequencies. The fitted force constants give no imaginary phonon.", "The solution itself came to 1.18 W/(m K), as a mean over directions. That and the figures below may be far off, and count as no values. In our tests, crystals that were too anharmonic mostly came out at 0.4 to 0.9 times their measured conductivities, but CuI at 4 times. The force constants were fitted to the forces in 170 randomly displaced supercells, without the long-range forces of Born charges, for which the crystal's gap in r²SCAN+rVV10 is too narrow.", "By direction, the solution came to 1.33 W/(m K) in the plane of a and b, and 0.88 along c.", "The heat capacity is 1.68 MJ/(m³ K). In displacements as large as classical thermal motion's, the cubic forces are 34% of the harmonic ones. The strongest bonds set that figure, which says little of a loosely held atom. Over all the modes, most of which carry little heat, the phonons' widths are on average 6.6% of their frequencies. Four-phonon collisions make 15% of the scattering of those that carry the heat.", "Half of the heat is carried by phonons below 49 cm⁻¹, and nine tenths below 117, in a spectrum that reaches 210. Half is carried by free paths of over 4.2 nm, in modes that hold 3.0% of the heat capacity. Half is carried by phonons that are faster than 1.7 km/s, and half by those that live longer than 2.5 ps. These medians follow whichever modes still carry the heat, so more scattering can raise them.", "By frequency, in steps of 20 cm⁻¹ from zero, the shares of the heat are 9, 28, 23, 15, 11, 5, 3 and 3%, with 5% above 160. By branch, counted from the lowest at each wavevector, the first 6 carry 18, 21, 22, 4, 3 and 3%, and the other 18 together 30%.", "These are the 8 modes with the largest shares of the heat on this mesh of 1,215 wavevectors, each with its number of equivalent wavevectors, its frequency, speed and lifetime, and their joint share: branch 3 at q = (1/9, 0, 0), ×6, 22 cm⁻¹, 4.3 km/s, 12 ps, 4.2%; branch 2 at q = (1/9, 0, 0), ×6, 13 cm⁻¹, 2.7 km/s, 19 ps, 2.5%; branch 3 at q = (1/9, 1/9, 1/5), ×12, 44 cm⁻¹, 3.6 km/s, 4.6 ps, 1.8%; branch 1 at q = (1/9, 0, 0), ×6, 12 cm⁻¹, 2.5 km/s, 15 ps, 1.7%; branch 3 at q = (1/9, 0, 1/5), ×6, 33 cm⁻¹, 4.0 km/s, 5.5 ps, 1.6%; branch 3 at q = (1/9, 1/9, 0), ×6, 37 cm⁻¹, 3.8 km/s, 7.4 ps, 1.6%; branch 3 at q = (0, 1/9, 1/5), ×6, 27 cm⁻¹, 3.2 km/s, 7.8 ps, 1.6%; branch 2 at q = (1/9, 1/9, 1/5), ×12, 23 cm⁻¹, 2.9 km/s, 6.1 ps, 1.5%. The modes nearest Γ also stand for the longer waves that the mesh misses, so their shares, and those of the lowest frequencies, depend on the mesh. The four-phonon rates are sampled at random, so the lifetime and share of a mode that is scattered mostly that way can be far off.", "It would be 17% higher without four-phonon scattering, 1% higher with one isotope of each element, and 3% lower by relaxation times, which treat every collision as resisting the flow. Tunnelling between modes gives 22% of it, or 0.26 W/(m K), which is left out of the shares of the heat above. Tunnelling isn't calculated again for any figure in grains, with one isotope or without four-phonon scattering. Our own correction for the longest sound waves, which phono3py's mesh samples poorly, gives 6% of the conductivity. In grains of 100 nm, whose walls scatter every phonon, it is 1.09 W/(m K), or 92% as much.", "At 600 K its phonons are strongly damped. Heat then also shifts their frequencies, which is left out, and can change the value by a third or more.", "A separate calculation of its harmonic spectrum, by frozen waves, found no imaginary mode at its own wavevectors.", "The remaining notes are on the crystal's structure and ground state.", "In r²SCAN+rVV10, a gap as narrow as this crystal's is often half the real one, or less."]}, "run_times": {"this_property": ["Drawing of randomly displaced supercells: 1 s on 4 vCPUs (Intel Xeon).", "r²SCAN+rVV10 single point, 174 runs: from 12 s (24 atoms, 3×3×3 k-mesh) to 41 s (40 atoms, 30 k-points) on 16 vCPUs (AMD EPYC), summing to 67 min.", "phono3py and FourPhonon, phonon Boltzmann transport with three-phonon scattering and randomly sampled four-phonon processes, after a fit of force constants to given forces (8 atoms, 1,215 three-phonon q-points): 3.7 min on 16 vCPUs (Intel Xeon).", "Together these used 19 vCPU-hours."]}}